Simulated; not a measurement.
{"material": "amorphous Sb₆₀Se₄₀", "family": "selector and phase-change alloys", "design": {"base": "Sb", "second": "Se", "second_percent": 40, "third": null, "third_percent": 0, "fourth": null, "fourth_percent": 0}, "nominal_atomic_percent": {"Sb": 60.0, "Se": 40.0}, "method": "One cell of this glass, which learned potentials quenched from the melt and DFT then relaxed. One cell's values scatter about the glass's. The melts were cooled under a load, which was chosen to bring six trial glasses near their measured densities. So fast a quench leaves more disorder than a real glass has, and the composition may really crystallise or unmix. VASP then calculated the cells in r²SCAN+rVV10 at one k-point, without spin. A cell counts as relaxed if no force is over 0.15 eV/Å. A learned potential proposes how the ions follow a strain or a field, and directions in which it slides are pinned. That can leave one cell's modulus a fifth too high. The moduli are Voigt's averages, an upper bound. Neighbours are counted within 0.4 Å of the sum of their covalent radii but not across four-membered rings, and their means are over the atoms. The mean bond length averages each kind of bond's median. The formation energy is from the elements' crystals and molecules, whose runs had their own cutoff and k-meshes, with no correction. The electrons' responses are plain r²SCAN's. The spectrum is of independent electrons on a finer mesh, with the empty bands raised by HSE06's shift. Tauc's line is fitted where α is 100,000 to 400,000 per cm. The index is at 1550 nm, from that spectrum alone. The index leaves out the defects' absorption, below the Tauc gap or under 0.25 eV in r²SCAN. A nearly gapless cell's index can be a fifth from the others'.", "check_against_measurements": {"summary": "Against measurements on chalcogenide films and glasses, this method's mean error, and its root-mean-square error in a change, were: density 3% low and 4% (32 cases, and 1 with no value); Young's modulus 14% low and 20% (32 cases); index 7% high and 11% (18 cases); dielectric constant κ 4% high and 24% (8 cases, and 2 with no value); Tauc gap 22% low and 29% (27 cases). Over amorphous materials of all sorts, they were 1% high and 2% for 50 bond lengths, and 1% high and 13% for 53 coordination numbers. Between like materials the Tauc gap did no better than predicting no change. There were too few cases to judge dielectric constant κ. No formation energy or thermal conductivity was compared.", "properties": {"density": {"bar": "met", "least_change_taken_as_resolved": "10%"}, "Young's modulus": {"bar": "missed, with an error in a change of 20%, against a bar of 13% and 44% for predicting no change", "least_change_taken_as_resolved": "22%"}, "refractive index": {"bar": "missed, with an error in a change of 11%, against a bar of 3.5% and 22% for predicting no change", "least_change_taken_as_resolved": "13%"}, "mean bond length": {"bar": "missed, with an error in a change of 2.7% among films, against a bar of 2% and 22% for predicting no change", "least_change_taken_as_resolved": "4%"}, "mean coordination number": {"bar": "missed, with an error in a change of 13% (15% among films), against a bar of 10% and 69% for predicting no change", "least_change_taken_as_resolved": "17%"}}, "failed": {"Tauc gap, between like materials": "an error in a change of 29%, against a bar of 9% and 24% for predicting no change"}}, "atoms_in_the_cell": {"Sb": 60, "Se": 40}, "density_g_per_cm3": 5.731, "youngs_modulus_gpa": 27.703, "mean_coordination": 2.74, "mean_bond_length_angstrom": 2.763, "formation_energy_ev_per_atom": -0.07, "refractive_index": 5.157, "tauc_gap_ev": 0.429, "bulk_modulus_gpa": 20.997, "shear_modulus_gpa": 10.821, "hse06_gap_between_levels_at_gamma_ev": 0.735, "failures": ["It gave no response to a field. Its Born charges missed their sum rule by over 0.1 e an atom, as a stalled run's can, and it is left out."], "structure_from_the_learned_potential": {"cubic_cell_side_angstrom": 14.339, "positions_angstrom": {"Sb": [[5.52, 5.512, 10.057], [4.032, 11.266, 13.627], [12.541, 8.921, 2.407], [2.267, 1.378, 13.795], [12.561, 14.316, 0.001], [1.518, 11.857, 12.293], [1.501, 7.653, 12.346], [9.537, 11.544, 11.481], [7.921, 8.169, 8.089], [8.441, 5.515, 11.63], [11.448, 6.044, 2.985], [8.093, 2.713, 5.121], [0.228, 5.724, 14.155], [13.372, 2.495, 4.553], [8.317, 11.012, 7.665], [4.69, 6.126, 6.021], [5.238, 9.28, 8.46], [9.547, 9.258, 0.166], [3.423, 0.036, 11.521], [5.917, 9.548, 11.256], [1.61, 10.318, 2.422], [8.489, 12.749, 0.145], [6.572, 4.031, 0.527], [0.806, 1.342, 10.098], [10.875, 11.417, 8.874], [8.273, 10.319, 3.657], [0.119, 9.73, 9.238], [5.787, 5.193, 3.079], [4.278, 2.842, 10.397], [9.604, 4.465, 9.072], [10.361, 0.051, 11.008], [0.188, 6.982, 5.239], [2.395, 12.762, 7.935], [6.981, 4.234, 7.806], [4.693, 7.03, 12.676], [3.154, 10.383, 4.951], [3.395, 12.74, 1.766], [11.84, 7.673, 11.015], [14.301, 9.721, 13.659], [5.937, 14.228, 12.939], [7.186, 6.69, 14.003], [14.337, 3.257, 12.462], [4.588, 2.0, 7.528], [8.159, 2.001, 9.268], [13.728, 11.657, 5.84], [6.479, 13.394, 5.894], [8.578, 8.347, 10.896], [10.55, 5.817, 5.792], [4.731, 0.922, 1.032], [3.515, 6.977, 8.566], [3.908, 4.308, 13.762], [7.132, 2.422, 12.016], [9.476, 1.48, 13.389], [10.679, 4.212, 13.309], [14.314, 3.549, 7.116], [10.416, 13.367, 4.25], [8.563, 1.825, 2.21], [3.392, 3.065, 3.425], [12.593, 2.031, 8.871], [5.606, 8.088, 2.724]], "Se": [[9.768, 4.563, 1.427], [0.58, 7.845, 2.392], [12.376, 8.443, 5.004], [7.204, 10.4, 0.131], [3.479, 8.85, 0.255], [13.659, 11.475, 3.056], [14.261, 12.596, 8.621], [5.272, 1.039, 4.751], [2.008, 1.034, 7.615], [7.525, 13.685, 2.404], [5.674, 14.097, 8.316], [1.735, 12.794, 5.341], [9.988, 10.534, 5.571], [6.724, 8.769, 5.056], [10.983, 1.148, 2.761], [8.1, 5.23, 4.246], [2.848, 4.3, 5.727], [9.099, 8.124, 2.505], [12.801, 13.883, 11.778], [2.817, 5.062, 1.667], [12.461, 13.965, 5.786], [12.953, 2.549, 0.26], [10.639, 11.461, 1.125], [7.146, 11.853, 10.474], [1.268, 1.587, 3.471], [1.896, 3.79, 10.019], [2.494, 10.232, 10.378], [12.506, 10.102, 11.809], [0.749, 13.668, 0.328], [12.935, 5.798, 7.153], [12.321, 3.905, 10.694], [3.422, 7.643, 4.192], [12.207, 6.787, 13.692], [13.761, 4.844, 3.355], [14.327, 7.061, 10.231], [11.564, 8.94, 8.492], [5.017, 11.453, 3.303], [10.564, 3.208, 5.954], [1.24, 9.062, 6.93], [8.948, 0.042, 6.236]]}}, "structure_relaxed_by_dft": {"cubic_cell_side_angstrom": 14.473, "positions_angstrom": {"Sb": [[5.597, 5.474, 10.114], [3.858, 11.57, 13.789], [12.614, 9.313, 2.698], [2.263, 1.341, 14.019], [12.546, 14.407, 14.355], [1.271, 12.032, 12.598], [1.487, 7.894, 12.648], [9.587, 11.667, 11.53], [8.038, 8.299, 8.154], [8.547, 5.617, 11.668], [11.644, 6.059, 2.885], [8.269, 2.594, 5.153], [0.146, 5.801, 14.323], [13.543, 2.531, 4.687], [8.368, 11.128, 7.692], [4.693, 6.131, 6.068], [5.309, 9.306, 8.544], [9.489, 9.321, 0.18], [3.371, 14.431, 11.768], [6.01, 9.526, 11.363], [1.679, 10.427, 2.232], [8.544, 12.898, 0.109], [6.773, 4.025, 0.615], [0.866, 1.396, 10.207], [10.942, 11.475, 8.941], [8.277, 10.409, 3.687], [0.221, 9.855, 9.311], [5.832, 5.203, 3.076], [4.454, 2.754, 10.417], [9.695, 4.491, 9.104], [10.389, 0.079, 11.003], [0.167, 7.13, 5.459], [2.484, 12.869, 7.991], [7.17, 4.239, 7.847], [4.684, 6.682, 12.724], [3.25, 10.437, 4.764], [3.422, 13.115, 1.801], [12.039, 7.74, 11.019], [14.135, 9.824, 13.865], [6.037, 14.373, 13.001], [7.172, 6.666, 14.048], [14.407, 3.288, 12.628], [4.615, 1.97, 7.565], [8.215, 2.031, 9.435], [13.89, 11.726, 5.952], [6.647, 13.567, 5.751], [8.702, 8.448, 10.98], [10.589, 5.793, 5.612], [4.91, 0.995, 0.988], [3.588, 6.993, 8.634], [4.133, 4.063, 13.91], [7.186, 2.477, 12.163], [9.626, 1.584, 13.37], [10.822, 4.45, 13.337], [0.01, 3.705, 7.268], [10.699, 13.403, 4.355], [8.928, 1.793, 2.254], [3.42, 3.094, 3.458], [12.766, 2.14, 8.98], [5.612, 8.12, 2.762]], "Se": [[10.012, 4.552, 1.486], [0.481, 8.098, 2.496], [12.475, 8.558, 5.213], [7.2, 10.594, 0.028], [3.364, 9.204, 0.536], [13.492, 11.748, 3.268], [0.029, 12.7, 8.712], [5.636, 1.134, 4.602], [2.05, 1.009, 7.688], [7.566, 13.906, 2.33], [5.714, 14.156, 8.183], [1.798, 12.81, 5.376], [10.023, 10.584, 5.597], [6.629, 8.925, 5.098], [11.327, 1.029, 2.804], [7.99, 5.274, 4.589], [2.827, 4.334, 5.764], [9.037, 8.184, 2.533], [12.855, 14.069, 11.779], [2.982, 5.091, 1.585], [12.563, 13.976, 6.1], [12.993, 2.52, 0.208], [10.568, 11.461, 1.248], [7.118, 11.855, 10.577], [1.331, 1.616, 3.562], [2.07, 3.76, 10.169], [2.415, 10.402, 10.592], [12.635, 10.173, 11.76], [0.552, 13.767, 0.407], [12.983, 5.859, 7.214], [12.474, 3.994, 10.86], [3.421, 7.587, 4.205], [12.327, 6.986, 13.839], [13.883, 4.822, 3.416], [0.126, 7.189, 10.462], [11.474, 8.961, 8.57], [5.068, 11.678, 3.219], [10.828, 3.222, 5.848], [1.42, 9.069, 7.012], [9.146, 0.052, 6.259]]}}, "run_times": ["melt and quench on a learned NEP in LAMMPS, and an anneal on PET-MAD-S 1.6, 6 runs (100 atoms): 689 to 1,002 s each on 4 vCPUs (AMD EPYC, Intel Xeon).", "r²SCAN+rVV10 relaxation in VASP, 6 runs (100 atoms): 421 to 1,961 s each on 16 vCPUs (AMD EPYC, Intel Xeon).", "r²SCAN response to a field in VASP, 4 runs (100 atoms): 2,360 to 11,387 s each on 16 vCPUs (AMD EPYC, Intel Xeon).", "r²SCAN+rVV10 force constants in VASP (100 atoms): 504 s on 16 vCPUs (AMD EPYC).", "r²SCAN+rVV10 elastic constants in VASP, 6 runs (100 atoms): 745 to 1,575 s each on 16 vCPUs (AMD EPYC, Intel Xeon).", "HSE06 levels in VASP, 4 runs (100 atoms): 220 to 259 s each on 16 vCPUs (AMD EPYC).", "r²SCAN optical spectrum in VASP, 4 runs (100 atoms): 421 to 809 s each on 16 vCPUs (AMD EPYC)."]}